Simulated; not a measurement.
{"formula": "FeCoNi2", "space_group": "I4/mmm", "property": "magnetic ground state among collinear orders", "method": {"name": "r²SCAN", "program": "dft", "known_error": "On metals of V to Ni other than oxides and halides in our tests, it told rightly whether a magnet has a net moment or is an antiferromagnet in 82 of 96, made strong magnets' net moments 14% too large on average, and gave moments to 13 of 22 that have no magnetic order. Its competing phases and elements may have used any of our builds. Put on one zero, their energies agreed within 0.13 meV per atom in nine of ten, but about one magnetic run in fifty ended in another state."}, "notes": ["The moments are spins alone, and a site's is that within a sphere whose radius is about 0.4 of its atom's shortest bond.", "Moments that are too large can reverse the polarisation's sign, as they do in iron.", "r²SCAN puts the magnetic metals Cr, Fe and Co too low in energy beside many of their compounds, so one that has been made can seem unstable, most of all where that element is among its competing phases.", "In our tests r²SCAN made most magnetic metals' net moments too large, a few by over half. A weak moment can be several times too large, and even a large one may not be real."], "caution": "Some of these results are doubtful; see the notes after them.", "structure": {"cell": {"a": 3.484, "c": 7.164}, "sites": [["Fe", "2a", 0, 0, 0], ["Co", "2b", 0, 0, 0.5], ["Ni", "4d", 0, 0.5, 0.25]], "relaxed_in": "r²SCAN", "starting_structure": "a calculated one from the Alexandria database"}, "values": {"magnetic_order": "ferromagnetic", "kind_of_order_is_decided_in_this_method": true, "net_moment_μB_per_formula_unit": 5.97, "magnetisation_T": 1.6, "site_moments_μB": {"Fe": 3.01, "Co": 1.88, "Ni": 0.74}, "spin_polarisation_at_fermi_level_percent": -53, "list_of_orders": [{"order": "parallel spins", "energy_meV_per_magnetic_atom": 0}, {"order": "spins opposed in none of the Co–Fe pairs at 2.46 Å, none of the Fe–Fe pairs at 3.48 Å and half of the Co–Fe pairs at 3.59 Å", "energy_meV_per_magnetic_atom": 57}, {"order": "spins opposed in half of the Co–Fe pairs at 2.46 Å, none of the Fe–Fe pairs at 3.48 Å and half of the Co–Fe pairs at 3.59 Å", "energy_meV_per_magnetic_atom": 109}, {"order": "Co opposed to Fe (spins opposed in all of the Co–Fe pairs at 2.46 Å, none of the Fe–Fe pairs at 3.48 Å and all of the Co–Fe pairs at 3.59 Å) (1.4 μB on Co)", "energy_meV_per_magnetic_atom": 228}]}, "ground_state": {"method": "r²SCAN", "program": "dft", "energy_above_hull_meV_per_atom": 27}, "notes_on_the_results": {"notes": ["By their coarse meshes of k-points, the list's energies can be several meV off.", "The polarisation is averaged over about 0.1 eV, and is negative since it favours the minority spin.", "This is the lowest state found from 12 collinear starts. The list's distances and energies, per Fe or Co or Ni atom, are from rougher runs with fewer k-points, on the structure relaxed from parallel spins. With the two compared states relaxed and with the full k-points, the best other state of short period (spins opposed in none of the Co–Fe pairs at 2.46 Å, none of Fe–Fe at 3.48 Å and all of Co–Fe at 3.59 Å) lies 122 meV per Fe or Co or Ni atom higher. An order that turns over less often, as with two layers up and two down, or unevenly, as with one spin in four, lies closer to parallel spins, at +57 meV per Fe or Co or Ni atom in the rougher runs, but isn't counted as the best other state. At least one more order whose period is longer than the shortest in its direction lies closer too, and isn't counted either. The list leaves out further states, from +123 up."]}}